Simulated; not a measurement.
{"formula": "Rb6ICl5", "space_group": "C2/m", "property": "relaxed structure and formation energy", "method": {"name": "r²SCAN+rVV10", "program": "dft"}, "notes": ["A learned potential took the relaxation's first steps, and DFT finished it. No distortion of lower symmetry was looked for, except any that an order of spins or orbitals brings, so the crystal may be unstable against one.", "The values with spin–orbit coupling rest on a further run, with no atom moved. All the others leave it out.", "The hull is built from a list of measured and predicted phases of these elements, in the same method. Most of those were relaxed by a learned potential and then loosely by DFT, which in a few left the potential's cell as it was.", "A label such as Rb1 counts that element's sites, in the structure's order.", "The formation energy is relative to bcc Rb, solid I₂ and Cl₂ molecules.", "Our list of phases has no other structure of this formula, so none was compared.", "The gap of a halide in r²SCAN+rVV10 is typically 25 to 35% too narrow, by our tests.", "With spin–orbit coupling a gap in r²SCAN+rVV10 is usually too narrow, so it needn't be nearer the real one than the gap without."], "structure": {"cell": {"a": 8.19, "b": 14.171, "c": 8.18, "beta": 109.61}, "sites": [["Rb", "4i", 0.2654, 0, 0.7405], ["Rb", "8j", 0.2367, 0.3236, 0.7408], ["I", "2a", 0, 0, 0], ["Cl", "2d", 0, 0.5, 0.5], ["Cl", "4g", 0, 0.3325, 0], ["Cl", "4h", 0, 0.1612, 0.5]], "relaxed_in": "r²SCAN+rVV10", "before_relaxation": {"source": "a calculated one from the Alexandria database", "space_group": "C2/m", "cell": {"a": 8.401, "b": 14.531, "c": 8.376, "beta": 109.63}, "sites": [["Rb", "4i", 0.2634, 0, 0.7389], ["Rb", "8j", 0.2377, 0.3241, 0.743], ["I", "2a", 0, 0, 0], ["Cl", "2d", 0, 0.5, 0.5], ["Cl", "4g", 0, 0.3329, 0], ["Cl", "4h", 0, 0.1643, 0.5]]}}, "values": {"formation_energy_eV_per_atom": -2.168, "energy_above_hull_meV_per_atom": 19, "cohesive_energy_eV_per_atom": 3.25, "band_gap_eV": 4.83, "gap_is_direct": true, "least_direct_gap_eV": 4.83, "density_g_per_cm3": 3.03, "volume_Å3_per_atom": 37.26, "magnetic_order": "none", "formation_energy_with_spin_orbit_eV_per_atom": -2.165, "band_gap_with_spin_orbit_eV": 4.6, "least_direct_gap_with_spin_orbit_eV": 4.6, "dimensions_of_bonding": 3, "is_polar": false, "nearest_neighbours_Å": {"Rb–Cl": 3.18, "Rb–I": 3.51}, "neighbours": {"Rb1": "5 Cl (1 at 3.18, 2 at 3.31 and 2 at 3.33 Å) and 1 I at 3.51 Å [RbCl₅I octahedron, angles 87 to 93°]", "Rb2": "5 Cl at 3.22 to 3.38 Å and 1 I at 3.51 Å [RbCl₅I octahedron, angles 86 to 94°]", "I": "6 Rb at 3.51 Å", "Cl1": "6 Rb (2 at 3.18 and 4 at 3.37 Å)", "Cl2": "6 Rb (2 at 3.31, 2 at 3.32 and 2 at 3.33 Å)", "Cl3": "6 Rb (2 at 3.22, 2 at 3.31 and 2 at 3.38 Å)"}, "lowest_mixture_of_other_formulas": [{"formula": "RbCl", "space_group": "Pm-3m", "share_of_atoms": 0.833, "formation_energy_eV_per_atom": -2.282, "structure_is_from": "the Materials Project"}, {"formula": "RbI", "space_group": "Fm-3m", "share_of_atoms": 0.167, "formation_energy_eV_per_atom": -1.71, "structure_is_from": "the Materials Project"}], "energy_above_that_mixture_meV_per_atom": 19}, "notes_on_the_results": {"notes": ["The RbCl in the mixture lies 5 meV per atom below its usual form, which is in space group Fm-3m (COD 9009736).", "The relaxed crystal is itself among the listed phases, one from Alexandria.", "No moments survive from a start with parallel spins.", "The band gap is direct, at Γ."], "on_the_method": {"known_error": "On compounds with a large volume per atom in our tests, it missed measured formation enthalpies by 0.06 eV per atom and volumes by 1.7% on average. Its competing phases and elements may have used any of our builds. Put on one zero, their energies agreed within 0.13 meV per atom in nine of ten, but about one magnetic run in fifty ended in another state."}}, "run_times": {"relaxation_and_ground_state": ["The learned potential PET-MAD, first guess at the structure, which DFT may not use (12 atoms): 12 s on 4 vCPUs (Intel Xeon).", "r²SCAN+rVV10 single point, 2 runs (12 atoms): 16 s (20 k-points) and 19 s (3×3×3 k-mesh, spin-polarised) on 4 vCPUs (Intel Xeon).", "r²SCAN+rVV10 relaxation, 2 runs (12 atoms): 9 s (3×3×3 k-mesh, 5 steps) and 11 s (100 k-points, 2 steps) on 16 vCPUs (Intel Xeon).", "r²SCAN+rVV10 single point with band energies (12 atoms, 3×3×3 k-mesh, bands at 75 k-points): 9 s on 16 vCPUs (Intel Xeon).", "r²SCAN+rVV10 single point with band energies (12 atoms, 3×3×3 k-mesh, bands at 5 k-points): 11 s on 4 vCPUs (Intel Xeon).", "r²SCAN+rVV10+SOC single point with band energies, 2 runs (12 atoms, 20 k-points): 14 s (bands at 9 k-points) and 33 s (with a search for the band edges over many further k-points) on 16 vCPUs (Intel Xeon).", "Together these used 24 vCPU-minutes."]}}